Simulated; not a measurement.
{"formula": "MoCr2Ir5", "space_group": "Fmm2", "property": "altermagnetism and spin splitting", "method": {"name": "r²SCAN", "program": "The DFT code and BoltzTraP2 26.3.1", "known_error": "Its classing of a given order agreed with a second analysis for all 137 antiferromagnets in our tests, and r²SCAN overstated the largest splitting by 40% in the one metal that we set against photoemission (Yang et al., arXiv:2405.12575)."}, "notes": ["The remaining notes are on the crystal's structure and ground state.", "r²SCAN puts the magnetic metals Cr, Fe and Co too low in energy beside many of their compounds, so one that has been made can seem unstable, most of all where that element is among its competing phases.", "r²SCAN can give a metal moments that are too large, or that the real one lacks, and can choose the wrong order."], "structure": {"cell": {"a": 5.458, "b": 8.704, "c": 9.434}, "sites": [["Mo", "4a", 0, 0, 0], ["Cr", "8c", 0, 0.244, 0.3317], ["Ir", "4a", 0, 0, 0.5026], ["Ir", "8b", 0.25, 0.25, 0.0815], ["Ir", "8d", 0.247, 0, 0.7581]], "relaxed_in": "r²SCAN", "starting_structure": "a calculated one from the Alexandria database"}, "values": {"is_altermagnet": true, "largest_spin_moment_within_a_sphere_μB": 2.5, "wave_type": "d", "mean_splitting_in_the_top_1_eV_of_filled_states_eV": 0.071, "mean_splitting_in_the_bottom_1_eV_of_empty_states_eV": 0.052, "largest_splitting_in_those_filled_states_eV": 0.34, "largest_spin_polarisation_of_a_current_percent": null, "is_clearly_below_other_sorts_of_order": null, "best_other_order_less_best_altermagnet_meV_per_magnetic_atom": 12}, "ground_state": {"method": "r²SCAN", "program": "dft", "energy_above_hull_meV_per_atom": 36, "magnetic_order": "antiferromagnetic"}, "notes_on_the_results": {"notes": ["In the calculated order, spins are opposed in all of the Cr–Cr pairs at 2.73 Å. The real crystal's pattern can be another.", "It is an altermagnet, of d-wave type. No translation or inversion takes one spin's atoms to the other's, but a twofold rotation does. So the two spins' bands are split, with a sign that changes across two surfaces through Γ. Of the orders that were searched, the best that isn't an altermagnet lies 12 meV per Cr higher. That compares the best order of each sort on the structure and k-points of the search's rougher runs, and so leaves out what each gains by relaxing. An order that alternates from cell to cell is no altermagnet. For each of the 4 distinct ways to double the cell, the one that is most like this order was also run, with no atom moved from this order's own relaxed structure. The lowest of those, which alternates across the (010) planes, lies 30 meV per Cr higher. The energy that is given for the best other order counts the lowest of the doubled cells too.", "The splittings leave out spin–orbit coupling, and are between each band and the same band of the other spin at its k-point. A mean splitting is over a mesh of 1,009 k-points that is skewed to keep off the planes where symmetry allows no splitting. The largest splitting found in the top 1 eV of the filled states is 0.34 eV, between −0.77 and −0.43 eV from the Fermi level, at a point near k = (0.28, 0.52, 0.49). Bands are paired in order of energy, which understates a splitting where they cross. By BoltzTraP2, at 300 K and with one relaxation time for both spins, a current is polarised by 0% at most, which is less than the k-mesh resolves. Here k is in the reciprocal axes of the conventional cell."]}, "run_times": {"this_property": ["r²SCAN single point with band energies (8 atoms, 864 k-points, bands at 504 k-points, spin-polarised): 59 s on 16 vCPUs (AMD EPYC).", "BoltzTraP2, band interpolation and Boltzmann transport for one spin (8 atoms, 8 bands, 516 irreducible k-points): 5 s on 16 vCPUs (AMD EPYC).", "r²SCAN single point, 5 runs (spin-polarised): from 17 s (8 atoms, 360 k-points) to 57 s (16 atoms, 180 k-points) on 16 vCPUs (AMD EPYC), summing to 2.8 min.", "Together these used 62 vCPU-minutes."]}}